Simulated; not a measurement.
{"formula": "YZrNi10", "space_group": "Pmmm", "property": "orbital make-up of the electronic states", "method": {"name": "r²SCAN, with Löwdin's projections of the states", "program": "our DFT code", "known_error": "In our tests on 61 crystals, our DFT code and VASP agreed within 0.05 eV on a centre and 1 point on a share nine times in ten, but another choice of orbitals often changes a share by 10 to 60% of itself, and typically moves a centre by 0.1 eV, or by 0.3 for an early metal's d and 0.7 for a metal's p."}, "notes": ["Our DFT code projects the states on free atoms' orbitals, made orthogonal by Löwdin's method, and our own script averages over energy, so counts and shares are approximate.", "A shell's centre is the mean energy of the middle 80% of its filled states, over all its element's atoms, and its marks are the means around their 10% and 90% points. Its count includes its share of the bonds, so a formally empty shell has one too.", "Energies are from the Fermi level, and states are counted down to −12 eV, or −17 for Y 4d and Zr 4d. A shell may have gaps between its marks, so its centre is a mean and needn't be a level. Weight in a distant band can pull a mark far out, and the centre too.", "Densities of states are of both spins, and are converged to about 5%, except beside narrow peaks and in dips. Those at the Fermi level are averaged over about 0.1 eV, so beside a steep edge they take in its tail.", "The rest of the states lies in shells that aren't named, such as most elements' outer s, or in no orbital, as between the atoms. Most metals' empty p shells aren't projected on, so their neighbours' counts and shares take in part of that weight.", "The d shell of Y is wide enough to take in part of the neighbours' states, so its weight in the filled states and at the Fermi level can be too high."], "caution": "The crystal's structure or ground state is in some doubt; see the notes after the results.", "structure": {"cell": {"a": 3.916, "b": 4.767, "c": 8.269}, "sites": [["Y", "1a", 0, 0, 0], ["Zr", "1g", 0, 0.5, 0.5], ["Ni", "1d", 0.5, 0, 0.5], ["Ni", "1f", 0.5, 0.5, 0], ["Ni", "2q", 0, 0, 0.3399], ["Ni", "2r", 0, 0.5, 0.175], ["Ni", "4v", 0.5, 0.2533, 0.2559]], "relaxed_in": "r²SCAN", "starting_structure": "a calculated one, made by putting other elements into a structure from the Materials Project or the Crystallography Open Database and relaxing it with the learned potential PET-OMat"}, "values": {"filled_shells": {"Y 4d": {"electrons_per_atom": 2.3, "centre_eV": -2.81, "lower_mark_eV": -5.2, "upper_mark_eV": -0.8}, "Zr 4d": {"electrons_per_atom": 3.0, "centre_eV": -2.87, "lower_mark_eV": -5.0, "upper_mark_eV": -0.8}, "Ni 3d": {"electrons_per_atom": 8.8, "centre_eV": -2.09, "lower_mark_eV": -3.8, "upper_mark_eV": -0.6}}, "states_at_the_fermi_level_per_eV_per_atom": 0.71, "mean_states_per_eV_per_atom_in_ranges_from_the_fermi_level": {"−1.5 to 0 eV": 1.97, "−0.3 to 0 eV": 0.79, "0 to 0.3 eV": 0.74, "0 to 1.5 eV": 0.68}, "shares_at_the_fermi_level_percent": {"Ni 3d": 78, "Zr 4d": 6, "Y 4d": 3, "the rest": 13}, "states_at_the_fermi_level_per_eV_per_atom_of_its_element": {"Y 4d": 0.27, "Zr 4d": 0.49, "Ni 3d": 0.66}}, "ground_state": {"method": "r²SCAN", "program": "our DFT code", "energy_above_hull_meV_per_atom": 15, "magnetic_order": "ferromagnetic"}, "notes_on_the_results": {"notes": ["Within 1.5 eV of the Fermi level the density of states, per eV and atom and averaged over about 0.1 eV, is highest (2.88) at −1.00 eV. Within 1.5 eV of the Fermi level it is lowest (0.47) at +0.75 eV.", "The remaining notes are on the crystal's structure and ground state.", "DFT often gives a metal weak moments that the real one lacks, so this one's may not be real."]}, "run_times": {"this_property": ["Our DFT code, r²SCAN single point with density of states (12 atoms, 360 k-points, 1,904-point k-mesh for the density of states, spin-polarised): 98 s on 16 vCPUs (AMD EPYC)."]}}